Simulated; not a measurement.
{"formula": "KAlO2", "space_group": "Pbca", "property": "effective masses", "method": {"name": "r²SCAN without spin–orbit coupling or phonons, as the bare bands' conductivity masses, averaged over each edge's carriers at 300 K", "program": "The DFT code and BoltzTraP2 26.3.1", "known_error": "We have no test on bands as narrow as its holes', whose masses depend strongly on the functional, and whose real carriers often hop as small polarons, while in our tests the electrons' masses of 12 semiconductors were 8% off HSE06's."}, "notes": ["A carrier's mass is the harmonic mean over directions.", "The distance to the next band is the least at one k-point, among the states within 0.1 eV of the edge.", "The remaining notes are on the crystal's structure and ground state.", "The gap in r²SCAN is typically 20 to 30% too narrow, by our tests."], "values": {"electron_mass_mₑ": 0.44, "electron_masses_by_direction_mₑ": {"along a": 0.44, "along b": 0.44, "along c": 0.45}, "electron_density_of_states_mass_mₑ": 0.44, "effective_density_of_conduction_states_at_300_K_per_cm3": 7.3e+18, "conduction_bottom_at": "Γ", "distance_to_the_next_conduction_band_eV": 0.62, "hole_mass_mₑ": 6.5, "hole_masses_by_direction_mₑ": {"along b": 4.3, "along c": 6.6, "along a": 12}, "hole_density_of_states_mass_mₑ": 11, "effective_density_of_valence_states_at_300_K_per_cm3": 9.2e+20, "valence_top_at": "Γ", "distance_to_the_next_valence_band_eV": 0.0}, "structure": {"cell": {"a": 5.418, "b": 10.884, "c": 15.468}, "sites": [["K", "8c", 0.2018, 0.2386, 0.1851], ["K", "8c", 0.246, 0.0101, 0.562], ["Al", "8c", 0.2179, 0.2378, 0.4364], ["Al", "8c", 0.2437, 0.0076, 0.8115], ["O", "8c", 0.0508, 0.5162, 0.2216], ["O", "8c", 0.073, 0.7132, 0.0163], ["O", "8c", 0.1747, 0.5968, 0.3949], ["O", "8c", 0.1965, 0.1576, 0.8504]], "relaxed_in": "r²SCAN", "starting_structure": "a measured one from the Crystallography Open Database"}, "ground_state": {"method": "r²SCAN", "program": "dft", "energy_above_hull_meV_per_atom": 0, "magnetic_order": "none"}, "run_times": {"this_property": ["r²SCAN single point with band energies, 6 runs (64 atoms, 12 k-points): from 24 s (bands at 18 k-points) to 2.3 min (bands at 320 k-points) on 16 vCPUs (AMD EPYC), summing to 8.5 min.", "BoltzTraP2, band interpolation and Boltzmann transport (64 atoms, 20 bands, 418 irreducible k-points): 6 s on 4 vCPUs (AMD EPYC).", "Together these used 2.3 vCPU-hours."]}}